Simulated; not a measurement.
{"formula": "Pd9PtAu2", "space_group": "P4/mmm", "property": "Bader charges", "method": {"name": "r²SCAN, with Bader's analysis of the density", "program": "our DFT code", "known_error": "In our tests on over 100 crystals, our DFT code's and VASP's mean charges of an element differed by 0.01 e in the median, and by about 0.3 e at most, in perchlorates, where our DFT code's match a calculation with all the electrons."}, "notes": ["A Bader charge is not an oxidation state: in a salt it's usually smaller, and in an alloy it also counts how the atoms share the space.", "Our own script averages the atoms' charges, and gives any maximum of the density on a bond between two like atoms of a non-metal or metalloid to those atoms.", "Electrons between the atoms, as in an electride, count as an atom's unless the density has a maximum there.", "The values leave out spin–orbit coupling.", "The remaining notes are on the crystal's structure and ground state.", "The magnetic orders were compared without spin–orbit coupling, which is strong on Pt, and can change which is lowest."], "caution": "The crystal's structure or ground state is in some doubt; see the notes after the results.", "values": {"mean_charges_e": {"Pd": 0.06, "Pt": -0.2, "Au": -0.16}, "mean_basin_volumes_Å3": {"Pd": 14.8, "Pt": 16.9, "Au": 17.2}}, "structure": {"cell": {"a": 3.948, "c": 11.845}, "sites": [["Pd", "1a", 0, 0, 0], ["Pd", "2e", 0, 0.5, 0.5], ["Pd", "2g", 0, 0, 0.3317], ["Pd", "4i", 0, 0.5, 0.1629], ["Pt", "1c", 0.5, 0.5, 0], ["Au", "2h", 0.5, 0.5, 0.3316]], "relaxed_in": "r²SCAN", "starting_structure": "a calculated one from the Alexandria database"}, "ground_state": {"method": "r²SCAN", "program": "our DFT code", "energy_above_hull_meV_per_atom": 6, "magnetic_order": "ferromagnetic"}, "notes_on_the_results": {"notes": ["The remaining notes are on the crystal's structure and ground state.", "DFT often gives a metal weak moments that the real one lacks, so this one's may not be real."]}, "run_times": {"this_property": ["Our DFT code, r²SCAN single point with Bader charges (12 atoms, 486 k-points, spin-polarised): 28 s on 16 vCPUs (AMD EPYC)."]}}